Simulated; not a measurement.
{"formula": "Sb2Te3", "space_group": "R-3m", "property": "the volume at which its energy is least, and the bulk modulus", "method": {"name": "AFQMC on the volume, starting from the crystal as relaxed in r²SCAN+rVV10", "program": "Our DFT code; VASP 6.6.1", "in_general": "Auxiliary-field quantum Monte Carlo (AFQMC), without a constraint, in a supercell of up to 168 electrons, carried to the infinite crystal by Hartree–Fock and the random-phase approximation (RPA). It takes three volumes, without vibrations. For twelve simple crystals its volumes lay 0.9% above the measurements in Goldzak et al. (2022) on average, and r²SCAN's 1.2%. Its bulk moduli missed by 2% (at most 8%), and r²SCAN's by 3%. Our DFT code does the random walk, with harder atomic datasets than a ground state's, at their own cutoff. VASP gives Hartree–Fock and the RPA. Our own scripts choose the supercells, extrapolate in the basis and the k-mesh, and add the parts."}, "notes": ["Our DFT code calculated the energy by auxiliary-field quantum Monte Carlo (AFQMC) at 29.72, 32.84 and 36.30 Å³ per atom, in a supercell of 20 atoms at one k-point, with a basis made from PBEsol's orbitals. VASP carried it to the infinite crystal by the random-phase approximation (RPA) on Hartree–Fock orbitals. The cell's shape changes as it does under a slight pressure in r²SCAN+rVV10. At each volume, r²SCAN+rVV10 relaxed the atoms."], "structure": {"cell": {"a": 4.284, "c": 31}, "sites": [["Sb", "6c", 0, 0, 0.3971], ["Te", "3a", 0, 0, 0], ["Te", "6c", 0, 0, 0.2148]], "relaxed_in": "r²SCAN+rVV10", "starting_structure": "a measured one from the Crystallography Open Database"}, "values": {"volume_by_AFQMC_in_Å³_per_atom": null, "correction_by_AFQMC_to_the_volume_in_%": null, "bulk_modulus_by_AFQMC_in_GPa": null}, "notes_on_the_results": {"notes": ["Volume by AFQMC: no value, since the walk, which has no constraint, lost its mean phase in this supercell, so that its energy may be off by more than its error. The three energies give 32.5 ± 0.5 Å³ per atom and a bulk modulus of 34 ± 6 GPa, which are too unsure to count as values.", "From the smallest volume to the largest, AFQMC's energy changes by −6 meV per atom, and r²SCAN+rVV10's by −18. Of AFQMC's, Hartree–Fock gives −243, the RPA's correlation 234 and the walk 4. The walks' noise in that change is 1 meV per atom."]}, "run_times": {"this_calculation": ["Our DFT code, PBEsol ground state (5 atoms, 32 k-points): 3 s on 4 vCPUs (Intel Xeon).", "Our DFT code, r²SCAN+rVV10 relaxation in a fixed cell, 5 runs (5 atoms, 338 k-points): from 6 s (1 step) to 33 s (4 steps) on 16 vCPUs (Intel Xeon), summing to 1.7 min.", "Our DFT code, free-projection AFQMC energy with its PBEsol orbitals, 3 runs (20 atoms, 1 k-point, 112 correlated electrons, 364 orbitals): from 54 min to 71 min (both of those: statistical error of 1.0 meV per atom) on 32 vCPUs (AMD EPYC), summing to 3.1 h."]}}